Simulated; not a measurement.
{"formula": "MgNi15Ge4", "space_group": "P4/mmm", "property": "relaxed structure and formation energy", "method": {"name": "r²SCAN", "program": "dft", "known_error": "On magnetic metals in our tests, it missed measured formation enthalpies by 0.08 eV per atom and volumes by 2% on average. Its competing phases and elements may have used any of our builds. Put on one zero, their energies agreed within 0.13 meV per atom in nine of ten, but about one magnetic run in fifty ended in another state."}, "notes": ["A learned potential took the relaxation's first steps, and DFT finished it. No distortion of lower symmetry was looked for, except any that an order of spins or orbitals brings, so the crystal may be unstable against one.", "The hull is built from a list of measured and predicted phases of these elements, in the same method. Most of those were relaxed by a learned potential and then loosely by DFT, which in a few left the potential's cell as it was.", "In our tests the cohesive energies of 22 transition metals missed by 0.4 eV per atom on average, and a compound carries its elements' errors in proportion.", "The states at the Fermi level are averaged over about 0.1 eV.", "A label such as Ni1 counts that element's sites, in the structure's order.", "The formation energy is relative to hcp Mg, ferromagnetic fcc Ni and diamond Ge.", "Our list of phases has no other structure of this formula, so none was compared.", "r²SCAN can give a metal moments that are too large, or that the real one lacks, and can choose the wrong order."], "caution": "Some of these results are doubtful; see the notes after them.", "values": {"formation_energy_eV_per_atom": -0.201, "energy_above_hull_meV_per_atom": 23, "cohesive_energy_eV_per_atom": 4.55, "band_gap_eV": 0.0, "states_at_fermi_level_per_eV_per_atom": 0.55, "unenhanced_sommerfeld_coefficient_mJ_per_K2_per_mol_of_atoms": 1.3, "density_g_per_cm3": 8.89, "volume_Å3_per_atom": 11.16, "magnetic_order": "ferromagnetic", "kind_of_order_is_decided_in_this_method": false, "net_moment_μB_per_formula_unit": 2.53, "dimensions_of_bonding": 3, "is_polar": false, "nearest_neighbours_Å": {"Ni–Ge": 2.47, "Ni–Ni": 2.48, "Mg–Ni": 2.51}, "neighbours": {"Mg": "12 Ni (4 at 2.51 and 8 at 2.57 Å) [cuboctahedron]", "Ni1": "4 Mg at 2.51 Å and 8 Ni at 2.57 Å [cuboctahedron]", "Ni2, Ni3, Ni4 and Ni6": "8 Ni at 2.48 to 2.51 Å and 4 Ge at 2.50 to 2.52 Å [cuboctahedron]", "Ni5": "2 Ge at 2.47 Å, 8 Ni (2 at 2.50, 4 at 2.51 and 2 at 2.57 Å) and 2 Mg at 2.57 Å", "Ge1 and Ge2": "12 Ni at 2.47 to 2.52 Å [cuboctahedron]"}, "shortest_distances_of_other_pairs_Å": {"Ge–Ge": 3.52, "Mg–Mg": 3.55, "Mg–Ge": 3.57}, "lowest_mixture_of_other_formulas": [{"formula": "Ni3Ge", "space_group": "Pm-3m", "share_of_atoms": 0.567, "formation_energy_eV_per_atom": -0.244, "structure_is_from": "the Materials Project"}, {"formula": "Mg6Ni16Ge7", "space_group": "Fm-3m", "share_of_atoms": 0.242, "formation_energy_eV_per_atom": -0.357, "structure_is_from": "the Materials Project"}, {"formula": "Ni", "share_of_atoms": 0.192}], "energy_above_that_mixture_meV_per_atom": 23}, "structure": {"cell": {"a": 3.547, "c": 17.74}, "sites": [["Mg", "1a", 0, 0, 0], ["Ni", "1c", 0.5, 0.5, 0], ["Ni", "2e", 0, 0.5, 0.5], ["Ni", "2h", 0.5, 0.5, 0.2038], ["Ni", "2h", 0.5, 0.5, 0.401], ["Ni", "4i", 0, 0.5, 0.1045], ["Ni", "4i", 0, 0.5, 0.3016], ["Ge", "2g", 0, 0, 0.201], ["Ge", "2g", 0, 0, 0.4008]], "relaxed_in": "r²SCAN", "before_relaxation": {"source": "a calculated one from the Alexandria database", "space_group": "P4/mmm", "cell": {"a": 3.594, "c": 17.92}, "sites": [["Mg", "1a", 0, 0, 0], ["Ni", "1c", 0.5, 0.5, 0], ["Ni", "2e", 0, 0.5, 0.5], ["Ni", "2h", 0.5, 0.5, 0.2036], ["Ni", "2h", 0.5, 0.5, 0.4008], ["Ni", "4i", 0, 0.5, 0.1045], ["Ni", "4i", 0, 0.5, 0.3014], ["Ge", "2g", 0, 0, 0.2008], ["Ge", "2g", 0, 0, 0.4004]]}}, "notes_on_the_results": {"notes": ["The relaxed crystal is itself among the listed phases, one from Alexandria.", "The magnetic order is undecided, since the lowest states are too close to rank with confidence."]}, "run_times": {"relaxation_and_ground_state": ["The learned potential PET-OMat, first guess at the structure, which DFT may not use (20 atoms): 10 s on 4 vCPUs (Intel Xeon).", "r²SCAN single point, 9 runs: from 23 s (20 atoms, 144 k-points, spin-polarised, light settings) to 1.9 min (40 atoms, 98 k-points, spin-polarised, light settings) on 4 vCPUs, summing to 9.5 min.", "r²SCAN single point, 2 runs (spin-polarised): 2.0 min (20 atoms, 1,014 k-points) and 2.5 min (40 atoms, 484 k-points) on 16 vCPUs (AMD EPYC).", "r²SCAN single point (20 atoms, 968 k-points, spin-polarised): 5 s on one H100 GPU.", "r²SCAN relaxation (20 atoms, 256 k-points, spin-polarised, 6 steps): 5 s on one H100 GPU.", "r²SCAN single point, 23 runs (spin-polarised, light settings): from 1.7 min (20 atoms, 144 k-points) to 50 min (40 atoms, 72 k-points) on 4 vCPUs, summing to 4.3 h.", "r²SCAN single point, 6 runs (spin-polarised, light settings): from 31 s (20 atoms, 144 k-points) to 3.2 min (40 atoms, 81 k-points) on one H100 GPU, summing to 11 min.", "r²SCAN single point, 5 runs (spin-polarised, light settings): from 2.5 min (20 atoms, 144 k-points) to 9.4 min (40 atoms, 81 k-points) on 32 vCPUs (AMD EPYC), summing to 28 min.", "r²SCAN single point, with its SCF unconverged, 2 runs (20 atoms, 144 k-points, spin-polarised, light settings): 6.2 to 32 min each on 4 vCPUs.", "r²SCAN single point with band energies (20 atoms, 968 k-points, bands at 130 k-points, spin-polarised): 20 min on 4 vCPUs (AMD EPYC 7R43).", "Together these used 38 vCPU-hours and 11 min of an H100."]}}